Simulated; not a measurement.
{"formula": "NbOF3", "space_group": "Aem2", "property": "lattice thermal conductivity", "of": {"temperature_K": 300}, "method": {"name": "the phonons' Boltzmann equation with three-phonon, four-phonon and isotope scattering, and wave-like tunnelling between branches, on forces from r²SCAN+rVV10", "program": "The DFT code, phono3py 4.13 and FourPhonon 1.3, with our own scripts for the force constants", "known_error": "In our test of r²SCAN+rVV10 near 300 K on 14 crystals of layers or chains, and none of molecules, it was typically a factor of 1.4 from the measured value, and mostly too high."}, "notes": ["The crystal is taken as perfectly ordered, and any mixing of its elements on one kind of site, as in a solid solution, would usually lower the conductivity, and greatly if their masses differ widely.", "The conductivity is a mean over directions, for the perfect lattice as it is at 0 K, whether or not that survives to this temperature.", "The force constants were fitted to the forces in 142 randomly displaced supercells, with Born charges found by perturbation theory with r²SCAN.", "Across weak bonds the value is the least sure: in three layered crystals, other random supercells moved it by 11 to 24%, and the ratio of the best direction to the worst by up to 37%.", "The strongest bonds set the cubic forces' share, which says little of a loosely held atom.", "The carriers' medians are weighted by the heat that each mode carries, and that of the free path needn't be the product of the other two. These medians follow whichever modes still carry the heat, so more scattering can raise them.", "The carriers' speed along a direction is only its part that way, and the figures that name no direction are of the mean.", "Branches are counted from the lowest at each wavevector.", "The phonons' mesh has 810 wavevectors, and a listed mode's share of the heat is that of all its equivalent wavevectors together. The modes nearest Γ also stand for the longer waves that the mesh misses, so their shares, and those of the lowest frequencies, depend on the mesh. The four-phonon rates are sampled at random, so the lifetime and share of a mode that is scattered mostly that way can be far off.", "Tunnelling between branches is in the conductivity, and is left out of the shares of the heat and of the medians.", "An element's sites are numbered in the order in which the structure lists them.", "Wavevectors q are in the reciprocal axes of the conventional cell. After ≡ comes the shortest equivalent one.", "The remaining notes are on the crystal's structure and ground state.", "In a wide-gap oxide of Ti, V, Nb, Ta, Mo or W, the gap in r²SCAN+rVV10 is typically 0 to 15% below the measured edge of absorption, by our tests."], "values": {"conductivity_W_per_m_K": 4.0, "conductivity_by_axis_W_per_m_K": {"a": 4.4, "b": 1.5, "c": 6.1}, "isotopically_pure_conductivity_W_per_m_K": 4.0, "conductivity_in_100_nm_grains_W_per_m_K": 3.6, "conductivity_by_axis_within_one_100_nm_grain_W_per_m_K": {"a": 4.0, "b": 1.3, "c": 5.6}, "frequency_below_which_heat_is_carried_in_100_nm_grains_cm-1": {"50%": 97, "90%": 688}, "percent_of_heat_by_the_lowest_three_branches_in_100_nm_grains": 53, "lattice_thermal_diffusivity_mm2_per_s": 1.5, "isochoric_heat_capacity_MJ_per_m3_K": 2.59, "heat_carriers": {"median_free_path_nm": 5.8, "median_speed_km_per_s": 3.2, "median_lifetime_ps": 1.7, "percent_of_heat_capacity_that_carries_half_the_heat": 3.9}, "heat_carriers_along_the_best_direction": {"median_speed_km_per_s": 3.0, "median_lifetime_ps": 1.4, "percent_of_heat_capacity_that_carries_half_the_heat": 2.7}, "heat_carriers_along_the_worst_direction": {"median_speed_km_per_s": 1.5, "median_lifetime_ps": 2.7, "percent_of_heat_capacity_that_carries_half_the_heat": 1.3}, "frequency_below_which_heat_is_carried_cm-1": {"50%": 89, "90%": 659}, "percent_of_heat_by_frequency_cm-1": {"0 to 100": 55, "100 to 200": 23, "200 to 300": 7, "300 to 400": 3, "400 to 500": 1, "500 to 600": 1, "600 to 700": 2, "700 to 800": 4, "over 800": 5}, "percent_of_heat_by_branch": {"1": 14, "2": 24, "3": 19, "4": 4, "5": 5, "6": 4, "7 to 30": 31}, "modes_that_carry_the_most_heat": [{"branch": 3, "at": "q = (0, 1/5, 1/9)", "equivalent_wavevectors": 4, "frequency_cm-1": 50, "speed_km_per_s": 6.3, "lifetime_ps": 5.5, "percent_of_heat": 1.7}, {"branch": 2, "at": "q = (1/9, 0, 1/9)", "equivalent_wavevectors": 4, "frequency_cm-1": 27, "speed_km_per_s": 2.8, "lifetime_ps": 29, "percent_of_heat": 1.5}, {"branch": 3, "at": "q = (0, 0, 1/9)", "equivalent_wavevectors": 2, "frequency_cm-1": 47, "speed_km_per_s": 6.7, "lifetime_ps": 7.7, "percent_of_heat": 1.4}, {"branch": 3, "at": "q = (1/9, 1/5, 1/9)", "equivalent_wavevectors": 8, "frequency_cm-1": 78, "speed_km_per_s": 6.7, "lifetime_ps": 2.2, "percent_of_heat": 1.3}, {"branch": 2, "at": "q = (1/9, 1/5, 0)", "equivalent_wavevectors": 4, "frequency_cm-1": 40, "speed_km_per_s": 5.3, "lifetime_ps": 5.2, "percent_of_heat": 1.2}, {"branch": 2, "at": "q = (1/9, 1/5, 1/9)", "equivalent_wavevectors": 8, "frequency_cm-1": 33, "speed_km_per_s": 2.6, "lifetime_ps": 12, "percent_of_heat": 1.1}, {"branch": 3, "at": "q = (1/9, 1/5, 0)", "equivalent_wavevectors": 4, "frequency_cm-1": 47, "speed_km_per_s": 5.3, "lifetime_ps": 4.7, "percent_of_heat": 1.1}, {"branch": 2, "at": "q = (2/9, 1/5, 1/9)", "equivalent_wavevectors": 8, "frequency_cm-1": 55, "speed_km_per_s": 4.8, "lifetime_ps": 3.8, "percent_of_heat": 1.0}], "heat_capacity_weighted_anharmonic_linewidth_percent_of_frequency": 3.7, "cubic_forces_at_classical_thermal_displacements_percent_of_harmonic": 16, "four_phonon_percent_of_heat_carrying_phonons_scattering": 21, "tunnelling_percent_of_conductivity": 14}, "structure": {"cell": {"a": 5.626, "b": 8.094, "c": 5.595}, "sites": [["Nb", "4c", 0.224, 0.25, 0], ["O", "4c", 0.001, 0.25, 0.2351], ["F", "4c", 0.497, 0.25, 0.7219], ["F", "8d", 0.264, 0.0215, 0.965]], "relaxed_in": "r²SCAN+rVV10", "starting_structure": "a calculated one from the Alexandria database"}, "ground_state": {"method": "r²SCAN+rVV10", "program": "dft", "energy_above_hull_meV_per_atom": 9, "magnetic_order": "none"}, "notes_on_the_results": {"notes": ["The conductivity would be 26% higher without four-phonon scattering, and 1% lower in the relaxation-time approximation.", "Our own correction for the longest sound waves, which phono3py's mesh samples poorly, gives 6% of the conductivity.", "The grains' walls are taken to scatter every phonon. The conductivity in grains includes 0.56 W/(m K) of tunnelling, which was calculated again with the walls' scattering added to the modes' widths. The values by axis within one grain include tunnelling.", "Tunnelling isn't calculated again for the mean values without four-phonon scattering and with one isotope of each element, but is held at 0.56 W/(m K).", "By the fitted force constants, the lowest optical mode at Γ is 82 cm⁻¹, with 65% of its kinetic energy on F (46% on F1 and 19% on F2), 19% on O and 16% on Nb; and the lowest mode of the waves that double the cell, at the zone-boundary point q = (0, 0, 1) ≡ (0, 1, 0), is 49 cm⁻¹, moving the atoms mostly along c, with 79% of its kinetic energy on Nb and 13% on O. A mode can be low because its atoms are heavy, so these shares needn't show which atom is held most loosely.", "A separate calculation of its harmonic spectrum, by frozen waves, found no imaginary mode at its own wavevectors.", "The remaining notes are on the crystal's structure and ground state.", "The crystal lies 9 meV per atom above another structure of this formula, one from our own calculations in space group Cmcm."]}, "run_times": {"this_property": ["Drawing of randomly displaced supercells: 2 s on 4 vCPUs (AMD EPYC).", "r²SCAN+rVV10 single point, 84 runs: from 7 s (40 atoms, 9 k-points) to 19 s (50 atoms, 9 k-points) on 16 vCPUs (Intel Xeon), summing to 16 min.", "r²SCAN+rVV10 single point, 62 runs: from 7 s (30 atoms, 9 k-points) to 41 s (40 atoms, 2×2×2 k-mesh) on 4 vCPUs, summing to 21 min.", "r²SCAN DFPT permittivity and Born charges with their ground state (10 atoms, 72 k-points, further k-points of its own for the field's response): 18 s on 16 vCPUs (Intel Xeon).", "phono3py and FourPhonon, phonon Boltzmann transport with three-phonon scattering and randomly sampled four-phonon processes, after a fit of force constants to given forces (10 atoms, 810 three-phonon q-points): 4.7 min on 16 vCPUs (AMD EPYC).", "Together these used 7.1 vCPU-hours."]}}